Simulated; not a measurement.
{"series": "Cl on Si's site in Si, at each charge, as a scatterer of heat", "what_changes": "the charge", "about": "These values are gathered from the members' own records, and the series may have further members that aren't given here. A pair of members is compared in the methods that have both. The methods disagree on it if two put it in opposite orders, each by more than any stated margin, and it's otherwise too close to tell if one is within that margin. Signs are counted likewise. A percentage is null where the mean size is within the margin. Agreement between methods doesn't show that they're right.", "quantities": [{"quantity": "the thermal resistivity that 1e20 defects per cm³ add at 300 K, in m K/kW", "methods_and_checks": ["Each value is from VASP's force constants in that method, our T-matrix for one defect, and phono3py's Boltzmann equation, with our own sum over the three lowest branches. HSE06 and PBEsol take part of their force constants from r²SCAN, so the three aren't independent. Scattering by free carriers is left out, and for dopants that give them the measured added resistivity is typically four times r²SCAN's. For other impurities r²SCAN's is typically off by a factor of 1.6, either way. Both missed our pass mark of 1.5. Defects nearly always lower the conductivity, so the tally of signs says little here."], "members": [{"member": "a charge of +2", "note": "It's rough in r²SCAN, for a reason that its own record gives.", "r²SCAN": 17.1}, {"member": "a charge of +1", "note": "It's rough in r²SCAN, for a reason that its own record gives.", "r²SCAN": 12.1}]}, {"quantity": "the fall in the conductivity, as a mean over directions, at 300 K with 1e20 defects per cm³, in per cent", "methods_and_checks": ["Each value is from VASP's force constants in that method, our T-matrix for one defect, and phono3py's Boltzmann equation, with our own sum over the three lowest branches. HSE06 and PBEsol take part of their force constants from r²SCAN, so the three aren't independent. Scattering by free carriers is left out, and for dopants that give them the measured added resistivity is typically four times r²SCAN's. For other impurities r²SCAN's is typically off by a factor of 1.6, either way. Both missed our pass mark of 1.5. Defects nearly always lower the conductivity, so the tally of signs says little here."], "members": [{"member": "a charge of +2", "note": "It's rough in r²SCAN, for a reason that its own record gives.", "r²SCAN": 73.1}, {"member": "a charge of +1", "note": "It's rough in r²SCAN, for a reason that its own record gives.", "r²SCAN": 65.8}]}, {"quantity": "the guest's mean stiffness against being moved alone, as a change in per cent from that of the atom that it replaces", "methods_and_checks": ["Each value is from VASP's force constants in that method, our T-matrix for one defect, and phono3py's Boltzmann equation, with our own sum over the three lowest branches. HSE06 and PBEsol take part of their force constants from r²SCAN, so the three aren't independent. Scattering by free carriers is left out, and for dopants that give them the measured added resistivity is typically four times r²SCAN's. For other impurities r²SCAN's is typically off by a factor of 1.6, either way. Both missed our pass mark of 1.5."], "members": [{"member": "a charge of +2", "note": "It's rough in r²SCAN, for a reason that its own record gives.", "r²SCAN": -86.0}, {"member": "a charge of +1", "note": "It's rough in r²SCAN, for a reason that its own record gives.", "r²SCAN": -85.0}]}]}